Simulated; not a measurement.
{"formula": "Zn3GaB6PO12", "space_group": "R3m", "property": "spin–orbit splittings at the band edges", "method": {"name": "r²SCAN with spin–orbit coupling", "program": "dft", "known_error": "In our tests on 11 semiconductors with no atom heavier than tellurium, r²SCAN's split-off energies were typically 5% under the measured ones (in Carrier and Wei, arXiv:cond-mat/0403409), while its gaps are usually too narrow, and its spin splittings have had only one test against measurement (Sakano et al., arXiv:1205.3005)."}, "notes": ["The bands, and so the gap, were made self-consistent with spin–orbit coupling, with no atom moved.", "The remaining notes are on the crystal's structure and ground state.", "The gap in r²SCAN is typically 20 to 30% too narrow, by our tests."], "values": {"r²SCAN_gap_without_the_coupling_eV": 4.8, "r²SCAN_gap_with_the_coupling_eV": 4.8, "valence_top_at": "Γ", "conduction_bottom_at": "Γ", "valence_spin_splitting_meV": 0, "valence_spin_splitting_coefficient_α_eV_Å": "under 0.05", "conduction_spin_splitting_meV": 0, "conduction_spin_splitting_coefficient_α_eV_Å": "under 0.05"}, "structure": {"cell": {"a": 10.799, "c": 6.58}, "sites": [["Zn", "9b", 0.1115, 0.8885, 0], ["Ga", "3a", 0, 0, 0.4594], ["B", "18c", 0.0835, 0.4147, 0.2781], ["P", "3a", 0, 0, 0.1196], ["O", "9b", 0.0917, 0.9083, 0.5885], ["O", "9b", 0.1906, 0.8094, 0.1999], ["O", "18c", 0.0501, 0.3821, 0.494]], "relaxed_in": "r²SCAN", "starting_structure": "a calculated one from the Materials Project"}, "ground_state": {"method": "r²SCAN", "program": "dft", "energy_above_hull_meV_per_atom": 0, "magnetic_order": "none"}, "notes_on_the_results": {"notes": ["Without the coupling, neither edge is a threefold level that lies clear of the other bands, so no split-off energy is given.", "Spins at the valence edge: the band's two branches lie within 1 meV of each other. Near Γ they have no splitting that is linear in k, or one with a coefficient under 0.05 eV Å. The fit gives about 0.007, which is too small to be resolved here.", "Spins at the conduction edge: the band's two branches lie within 1 meV of each other. Near Γ they have no splitting that is linear in k, or one with a coefficient under 0.05 eV Å."]}, "run_times": {"this_property": ["r²SCAN+SOC single point with band energies (23 atoms, 54 k-points, with a search for the band edges over many further k-points): 32 s on 16 vCPUs (AMD EPYC)."]}}